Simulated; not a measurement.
{"formula": "CaGeS2", "space_group": "P2_1/m", "property": "electric field gradients and quadrupole couplings", "method": {"name": "r²SCAN+rVV10", "program": "dft", "known_error": "In our tests on 74 crystals, 83 quadrupole couplings of various elements lay typically 10% from the measured ones, and within 25% four times in five, though small ones can be far off."}, "notes": ["The gradients are for atoms at rest. Vzz is the tensor's principal value of largest size. A coupling is the size of eQVzz/h, for the isotope's tabulated quadrupole moment Q (Stone, IAEA, INDC(NDS)-0833, 2021). A site's number counts its element's sites in the structure's order.", "The remaining notes are on the crystal's structure and ground state.", "The gap in r²SCAN+rVV10 is typically 20 to 30% too narrow, by our tests."], "caution": "Some of these results are doubtful; see the notes after them.", "structure": {"cell": {"a": 4.049, "b": 3.877, "c": 11.181, "beta": 89.63}, "sites": [["Ca", "2e", 0.2482, 0.25, 0.372], ["Ge", "2e", 0.2186, 0.25, 0.8754], ["S", "2e", 0.1681, 0.25, 0.1236], ["S", "2e", 0.2499, 0.25, 0.6283]], "relaxed_in": "r²SCAN+rVV10", "starting_structure": "a calculated one from the Open Quantum Materials Database"}, "values": {"sites": {"Ca": {"Vzz_1e21_V_per_m2": 0.85, "asymmetry": 0.93, "isotope": "43Ca", "quadrupole_coupling_size_MHz": 0.836, "highest_NQR_line_MHz": 0.163}, "Ge": {"Vzz_1e21_V_per_m2": 7.39, "asymmetry": 0.35, "isotope": "73Ge", "quadrupole_coupling_size_MHz": 35.0, "highest_NQR_line_MHz": 5.78}, "S1": {"Vzz_1e21_V_per_m2": -6.2, "asymmetry": 0.91, "Vzz_axis": "along c (towards a neighbouring Ge)", "isotope": "33S", "quadrupole_coupling_size_MHz": 10.4, "highest_NQR_line_MHz": 5.88}, "S2": {"Vzz_1e21_V_per_m2": 4.73, "asymmetry": 0.31, "Vzz_axis": "along c (along its bonds to Ca and Ge)", "isotope": "33S", "quadrupole_coupling_size_MHz": 7.94, "highest_NQR_line_MHz": 4.03}}}, "ground_state": {"method": "r²SCAN+rVV10", "program": "dft", "energy_above_hull_meV_per_atom": 97, "magnetic_order": "none"}, "notes_on_the_results": {"notes": ["By Löwdin's projections, S1's p orbital along the axis of Vzz holds 1.63 electrons, and the two across it 1.46 each on average; S2's p orbital along the axis of Vzz holds 1.54 electrons, and the two across it 1.67 each on average. These counts move charge from anions to cations, so they compare only between sites with like neighbours, and to about 0.03 electron. In our tests an imbalance of under 0.2 electron followed the gradient poorly.", "Where the asymmetry is near 1, Vzz's sign and axis say little.", "The remaining notes are on the crystal's structure and ground state.", "The crystal's relaxation moved far from the starting structure.", "The crystal's strongest bonds, judged by their lengths, formed layers before its relaxation, and now form a three-dimensional network."]}, "run_times": {"this_property": ["r²SCAN+rVV10 single point with electric field gradients (8 atoms, 224 k-points): 22 s on 4 vCPUs (Intel Xeon).", "r²SCAN+rVV10 single point (8 atoms, 224 k-points): 19 s on 4 vCPUs (Intel Xeon).", "Together these used 2.7 vCPU-minutes."]}}